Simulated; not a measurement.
{"formula": "HfMo7", "space_group": "Im-3m", "property": "optical response and colour of a metal", "method": {"name": "r²SCAN", "program": "dft", "known_error": "In our tests on 21 metals, its reflectance near 633 nm missed the measured one by 4 percentage points in the median, but by 19 to 28 in copper, TiN and AuAl₂, and in an earlier test by 38 in VN."}, "notes": ["The spectrum is that of independent particles, without local fields or spin–orbit coupling. The free electrons' damping isn't calculated, but taken as 0.1 eV. The transitions between bands are smeared by 0.1 eV, and their lifetimes, which would smooth peaks and dips, are left out.", "A reflectance is a flat surface's at normal incidence, and the colour is that of its mirror reflection in daylight. They and ε are means over polarisations. The film is free-standing and has that mean ε, and the sunlight is AM1.5G. The sphere is far smaller than the wavelength, and a value for a range is a mean over photon energy.", "The lowest plasmon is taken as the first energy at which ε₁ rises through zero with an ε₂ under 2, or under 5 if that zero is sharp. The strongest peak of energy loss can lie far higher. Over 8 eV ε₁ often grazes zero, so the plasmon can be many eV wide, and another zero could have counted. Its energy hasn't been tested against measurement."], "values": {"unscreened_plasma_energy_of_free_electrons_eV": 7.01, "lowest_plasmon_eV": 11.21, "interband_onset_eV": null, "reflectance_percent": {"450 nm": 61, "550 nm": 62, "633 nm": 63, "650 nm": 63}, "permittivity_at_633_nm": {"ε1": -2.5, "ε2": 33}, "interband_ε2": {"0.5 eV": 59, "0.75 eV": 42, "1 eV": 34, "1.25 eV": 35, "1.5 eV": 33, "2 eV": 33, "3 eV": 22, "5 eV": 14}, "plasmonic_quality_−ε1/ε2_at_633_nm": 0.07, "colour_CIELAB": {"L*": 83, "a*": 0, "b*": 2, "C*": 2}, "sunlight_absorbed_by_an_opaque_piece_percent": 32, "daylight_through_a_10_nm_film_percent": 13, "absorption_of_a_small_sphere_in_water_um2_per_um3": {"400 to 700 nm": 9.7, "700 to 1350 nm": 3.7}, "mean_interband_ε2_from_800_to_2500_nm": 38}, "structure": {"cell": {"a": 6.366}, "sites": [["Hf", "2a", 0, 0, 0], ["Mo", "6b", 0, 0.5, 0.5], ["Mo", "8c", 0.25, 0.25, 0.25]], "relaxed_in": "r²SCAN", "starting_structure": "a calculated one, made by putting other elements into a structure from the Materials Project or the Crystallography Open Database and relaxing it with the learned potential PET-OMat"}, "ground_state": {"method": "r²SCAN", "program": "dft", "energy_above_hull_meV_per_atom": 37, "magnetic_order": "none"}, "notes_on_the_results": {"notes": ["With the transitions between bands, the lowest plasmon lies at 11.21 eV, where the mean ε₁ rises through zero and ε₂, with the free electrons' part, is 0.75.", "The mean ε₂ of the transitions between bands is already over 1 at 0.3 eV, the lowest energy that is looked at, so no onset is given. A clear window, in which it stays under 1 just above the plasmon, is looked for only where the plasmon lies under 5 eV.", "The absorption of a small sphere of it in water has no strong, clear peak between 0.5 and 5 eV, but rises to 32 μm² per μm³ by 5 eV. The sphere's plasmon needs ε₁ near −3.5 and a small ε₂."]}, "run_times": {"this_property": ["r²SCAN single point with independent-particle optics (8 atoms, 8×8×8 k-mesh, 146 bands, k·p interpolation between the k-points): 72 s on 4 vCPUs (Intel Xeon)."]}}